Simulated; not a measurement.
{"formula": "Re4Ge7", "space_group": "P-4c2", "property": "orbital make-up of the electronic states", "method": {"name": "r²SCAN, with Löwdin's projections of the states", "program": "our DFT code", "known_error": "In our tests on 61 crystals, our DFT code and VASP agreed within 0.05 eV on a centre and 1 point on a share nine times in ten, but another choice of orbitals often changes a share by 10 to 60% of itself, and typically moves a centre by 0.1 eV, or by 0.3 for an early metal's d and 0.7 for a metal's p."}, "notes": ["Our DFT code projects the states on free atoms' orbitals, made orthogonal by Löwdin's method, and our own script averages over energy, so counts and shares are approximate.", "A shell's centre is the mean energy of the middle 80% of its filled states, over all its element's atoms, and its marks are the means around their 10% and 90% points. Its count includes its share of the bonds, so a formally empty shell has one too.", "Energies are from the valence-band top, and states are counted down to −12 eV, or −17 for Ge 4s and Ge 4p. A shell may have gaps between its marks, so its centre is a mean and needn't be a level. Weight in a distant band can pull a mark far out, and the centre too.", "The shares of the highest filled and the lowest empty state are means over any states that are degenerate with them. Those within 0.3 eV can differ, since a flatter band nearby can outweigh that state.", "The rest of the states lies in shells that aren't named, such as most elements' outer s, or in no orbital, as between the atoms. Most metals' empty p shells aren't projected on, so their neighbours' counts and shares take in part of that weight.", "These states are calculated without spin–orbit coupling, which would split Re 5d.", "The remaining notes are on the crystal's structure and ground state.", "A real form can lie above another if it is made at high pressure or temperature. DFT can also misrank two forms, as r²SCAN puts rutile above anatase, and hcp Co above bcc.", "In an intermetallic compound, boride, carbide or silicide of a transition metal, the gap in r²SCAN can be too wide as well as too narrow."], "caution": "The crystal's structure or ground state is in some doubt; see the notes after the results.", "structure": {"cell": {"a": 5.948, "c": 18.945}, "sites": [["Re", "2a", 0, 0, 0.25], ["Re", "2c", 0, 0, 0], ["Re", "4h", 0.5, 0.5, 0.1301], ["Re", "4i", 0, 0.5, 0.0645], ["Re", "4i", 0, 0.5, 0.3055], ["Ge", "4e", 0.3393, 0.3393, 0.25], ["Ge", "8j", 0.1494, 0.2025, 0.3872], ["Ge", "8j", 0.1521, 0.3234, 0.6823], ["Ge", "8j", 0.2358, 0.3463, 0.9625]], "relaxed_in": "r²SCAN", "starting_structure": "a calculated one from the Materials Project"}, "values": {"filled_shells": {"Re 5d": {"electrons_per_atom": 6.3, "centre_eV": -2.96, "lower_mark_eV": -6.8, "upper_mark_eV": -0.6}, "Ge 4s": {"electrons_per_atom": 1.3, "centre_eV": -9.44, "lower_mark_eV": -12.7, "upper_mark_eV": -4.3}, "Ge 4p": {"electrons_per_atom": 2.6, "centre_eV": -4.78, "lower_mark_eV": -10.2, "upper_mark_eV": -2.1}}, "shares_within_0.3_eV_of_the_valence_band_top_percent": {"Re 5d": 88, "Ge 4p": 7, "Ge 4s": 2, "the rest": 3}, "shares_within_0.3_eV_of_the_conduction_band_bottom_percent": {"Re 5d": 59, "Ge 4p": 24, "Ge 4s": 9, "the rest": 8}, "shares_of_the_highest_filled_state_percent": {"Re 5d": 99, "the rest": 1}, "shares_of_the_lowest_empty_state_percent": {"Ge 4p": 41, "Re 5d": 20, "Ge 4s": 14, "the rest": 25}}, "ground_state": {"method": "r²SCAN", "program": "our DFT code", "energy_above_hull_meV_per_atom": 70, "magnetic_order": "none"}, "notes_on_the_results": {"notes": ["The remaining notes are on the crystal's structure and ground state.", "Another structure of this formula, one built by analogy with a form of Re₄Si₇, in space group C2/m, lies 41 meV per atom below the crystal."]}, "run_times": {"this_property": ["Our DFT code, r²SCAN single point with density of states (44 atoms, 75 k-points, 300-point k-mesh for the density of states): 11 min on 16 vCPUs (Intel Xeon)."]}}